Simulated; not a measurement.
{"formula": "Y5PuS6", "space_group": "C2/m", "property": "relaxed structure and formation energy", "method": {"name": "r²SCAN", "program": "dft", "known_error": "On compounds of Pa to Cm in our tests, with or without rVV10, it missed over 50 measured formation enthalpies by 0.07 to 0.08 eV per atom and 147 volumes by 2.2% on average."}, "notes": ["A learned potential took the relaxation's first steps, and DFT finished it. No distortion of lower symmetry was looked for, except any that an order of spins or orbitals brings, so the crystal may be unstable against one.", "The values with spin–orbit coupling rest on a further run, with no atom moved and the spins started along c. All the others leave it out. With Pa to Cm we haven't tested the coupling's effect on the formation energy against measurement, and it can differ much between functionals and between programs.", "The hull is built from a list of measured and predicted phases of these elements, in the same method. Most of those were relaxed by a learned potential and then loosely by DFT, which in a few left the potential's cell as it was.", "In our tests the cohesive energies of 22 transition metals missed by 0.4 eV per atom on average, and a compound carries its elements' errors in proportion.", "In our tests the cohesive energies of Th to Cm missed by up to 1 eV per atom.", "The density takes Pu's mass number as 244.", "The states at the Fermi level are averaged over about 0.1 eV.", "A label such as Y1 counts that element's sites, in the structure's order.", "Our list of phases has no other structure of this formula, so none was compared.", "A partly filled 5f shell has several states in r²SCAN, and a calculation can end in one that is up to 0.1 eV per atom above the lowest, with another gap and another ranking of the magnetic orders. In our tests, r²SCAN's volumes for metals with moments on plutonium ran from 6% too small to 10% too large.", "The moments on plutonium are the spins alone, without the orbital moment, which opposes the spin and is usually as large or larger. The real moments on plutonium, and their order, may be quite different, and in many such metals they vanish. With five 5f electrons plutonium's real moment is about 1 μB at most, and with six it is zero, so a larger spin here doesn't mean a larger real moment.", "Plutonium has no stable isotope, so this crystal is radioactive.", "DFT can miss strong correlation in the 5f bands of plutonium, so the real states at the Fermi level may be quite different.", "r²SCAN can give a metal moments that are too large, or that the real one lacks, and can choose the wrong order."], "values": {"formation_energy_eV_per_atom": -2.263, "energy_above_hull_meV_per_atom": 0, "cohesive_energy_eV_per_atom": 5.73, "band_gap_eV": 0.0, "states_at_fermi_level_per_eV_per_atom": 0.46, "unenhanced_sommerfeld_coefficient_mJ_per_K2_per_mol_of_atoms": 1.08, "density_g_per_cm3": 5.71, "volume_Å3_per_atom": 21.33, "magnetic_order": "antiferromagnetic", "kind_of_order_is_decided_in_this_method": true, "net_moment_μB_per_formula_unit": 0.0, "formation_energy_with_spin_orbit_eV_per_atom": -2.25, "band_gap_with_spin_orbit_eV": 0.0, "states_at_fermi_level_with_spin_orbit_per_eV_per_atom": 0.51, "dimensions_of_bonding": 3, "is_polar": false, "nearest_neighbours_Å": {"Y–S": 2.74, "Pu–S": 2.8}, "neighbours": {"Y1": "6 S (2 at 2.74 and 4 at 2.78 Å) [YS₆ octahedron]", "Y2": "6 S (4 at 2.76 and 2 at 2.77 Å) [YS₆ octahedron]", "Y3": "6 S (2 at 2.76, 2 at 2.77 and 2 at 2.78 Å) [YS₆ octahedron]", "Pu": "6 S (2 at 2.80 and 4 at 2.81 Å) [PuS₆ octahedron]", "S1": "5 Y (1 at 2.74 and 4 at 2.76 Å) and 1 Pu at 2.80 Å", "S2": "5 Y (1 at 2.76, 2 at 2.77 and 2 at 2.78 Å) and 1 Pu at 2.81 Å"}, "shortest_distances_of_other_pairs_Å": {"Y–Y": 3.88, "Y–Pu": 3.91}, "lowest_mixture_of_other_formulas": [{"formula": "Y3PuS4", "space_group": "Cmmm", "share_of_atoms": 0.667, "formation_energy_eV_per_atom": -2.263, "structure_is_by_analogy": true}, {"formula": "YS", "space_group": "Fm-3m", "share_of_atoms": 0.333, "formation_energy_eV_per_atom": -2.264, "structure_is_from": "the Materials Project"}], "energy_above_that_mixture_meV_per_atom": 0}, "structure": {"cell": {"a": 6.793, "b": 11.782, "c": 6.786, "beta": 109.5}, "sites": [["Y", "2a", 0, 0, 0], ["Y", "4g", 0, 0.3355, 0], ["Y", "4h", 0, 0.1662, 0.5], ["Pu", "2d", 0, 0.5, 0.5], ["S", "4i", 0.2464, 0, 0.7514], ["S", "8j", 0.247, 0.1689, 0.247]], "relaxed_in": "r²SCAN", "before_relaxation": {"source": "a calculated one from the Alexandria database", "space_group": "C2/m", "cell": {"a": 6.786, "b": 11.772, "c": 6.806, "beta": 109.46}, "sites": [["Y", "2a", 0, 0, 0], ["Y", "4g", 0, 0.3324, 0], ["Y", "4h", 0, 0.1675, 0.5], ["Pu", "2d", 0, 0.5, 0.5], ["S", "4i", 0.2488, 0, 0.7509], ["S", "8j", 0.2488, 0.1672, 0.2488]]}}, "notes_on_the_results": {"notes": ["Through their 6 S, Y1 and Y2 each share edges with 10 Y and 2 Pu, and corners with 4 Y (Y–S–Y 178 to 179°) and 2 Pu. Through its 6 S, Y3 shares edges with 9 Y and 3 Pu, and corners with 6 Y (Y–S–Y 178 to 179°). Through its 6 S, Pu shares edges with 12 Y, and corners with 6 Y.", "The formation energy is relative to hcp Y (ferromagnetic in r²SCAN, unlike the real metal; the moments lower that metal by about 40 meV per Y atom), distorted δ-Pu (not its usual form, antiferromagnetic in r²SCAN, unlike the real metal) and orthorhombic S₈.", "The relaxed crystal is itself among the listed phases, one from Alexandria."]}, "run_times": {"relaxation_and_ground_state": ["The learned potential PET-OMat, first guess at the structure, which DFT may not use (12 atoms): 7 s on 4 vCPUs (Intel Xeon).", "r²SCAN single point (12 atoms, 36 k-points, spin-polarised): 64 s on 4 vCPUs (Intel Xeon).", "r²SCAN single point, 10 runs (spin-polarised): from 34 s (12 atoms, 192 k-points, light settings) to 3.0 min (24 atoms, 192 k-points) on 16 vCPUs (Intel Xeon), summing to 12 min.", "r²SCAN relaxation, 2 runs (spin-polarised): 2.5 min (12 atoms, 180 k-points, 6 steps) and 3.4 min (24 atoms, 90 k-points, 4 steps) on 16 vCPUs (Intel Xeon).", "r²SCAN single point with band energies (24 atoms, 192 k-points, bands at 244 k-points, spin-polarised): 4.3 min on 16 vCPUs (Intel Xeon).", "r²SCAN single point with density of states (24 atoms, 48 k-points, 384-point k-mesh for the density of states, spin-polarised): 2.5 min on 16 vCPUs (Intel Xeon).", "r²SCAN+SOC single point with density of states (24 atoms, 48 k-points, 384-point k-mesh for the density of states): 25 min on 16 vCPUs (AMD EPYC).", "Together these used 13 vCPU-hours."]}}